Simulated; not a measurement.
{"formula": "Cu2ZnSiSe2S2", "space_group": "C2", "property": "surface energy and band edges", "of": {"face": "(1 1 0)", "terminations": ["half a plane of Zn, with Se at 0.72 Å beneath it as cut", "half a plane of Zn, with S at 0.64 Å beneath it as cut"]}, "method": {"name": "r²SCAN on a slab, with HSE06 for the band edges that are marked so", "program": "dft", "known_error": "In our tests on ten faces, ionisation energies were on average 0.4 eV off in HSE06 and 0.8 in r²SCAN, and up to 1.1 and 1.7 too low (MgO), and seven faces' affinities 0.3 and 0.4 eV off on average, and up to 0.9 and 1.2; the surface energy is untested."}, "notes": ["The cut leaves half of one plane on each side, and a face that ends in a whole plane can have very different values.", "The cut breaks 3.1 Cu–S (2.27 Å), 3.1 Cu–Se (2.41 Å), 3.1 Zn–S (2.37 Å) and 3.1 Zn–Se (2.47 Å) bonds per nm², for the two new faces together.", "The slab's two sides differ, so its energy and stress are their means, and any pair of numbers is in the order of the terminations.", "The slab is bare and stoichiometric. A learned potential (PET-OMat) chose its cut and starting positions, from which r²SCAN relaxed it, with its middle held. A reconstruction may have been missed.", "The remaining notes are on the crystal's structure and ground state.", "r²SCAN puts Cu's and Ag's filled d levels too high, so such a compound's gap is typically 0.6 to 1.1 eV too narrow, and can close."], "caution": "Some of these results are doubtful; see the notes after them.", "values": {"mean_surface_energy_J_per_m2": 0.55, "ionisation_energy_eV": [4.99, 5.21], "electron_affinity_eV": [3.75, 3.97], "ionisation_energy_hse06_eV": [5.57, 5.83], "electron_affinity_hse06_eV": [3.51, 3.77], "mean_tensile_surface_stress_averaged_over_directions_N_per_m": -0.3, "outer_atoms_move_out_from_slab_middle_A": [{"Zn": -1.36}, {"Zn": -1.38}]}, "structure": {"cell": {"a": 12.006, "b": 5.363, "c": 5.373, "beta": 116.04}, "sites": [["Cu", "4c", 0.2502, 0, 0.2811], ["Zn", "2a", 0, 0.4911, 0], ["Si", "2b", 0, 0.0148, 0.5], ["Se", "4c", 0.1277, 0.7682, 0.8631], ["S", "4c", 0.1204, 0.2381, 0.3859]], "relaxed_in": "r²SCAN", "starting_structure": "a calculated one from the Open Quantum Materials Database", "slab": {"atoms": 80, "thickness_A": 24.0, "surface_cell": {"a": 6.57, "b": 10.1, "gamma": 103.0}}}, "ground_state": {"method": "r²SCAN", "program": "dft", "energy_above_hull_meV_per_atom": 10, "magnetic_order": "none"}, "notes_on_the_results": {"notes": ["Relaxing moves Zn atoms by up to 1.6 Å, so the values are of a face that has rearranged, and may no longer end as it was cut.", "Another cut of this face gives 0.62 J/m², as the mean of its two sides."]}, "run_times": {"this_property": ["The learned potential PET-OMat, first guess at the structure, which DFT may not use (8 atoms): 8 s on 4 vCPUs (Intel Xeon).", "The learned potential PET-OMat, screening and relaxations of candidate slabs, 3 runs (at most 128 atoms): from 81 s (1 face) to 2.9 min (15 faces) on 16 vCPUs, summing to 6.0 min.", "r²SCAN relaxation in a fixed cell (24 atoms, 9 k-points, cell with vacuum, 4 steps): 24 s on 4 vCPUs (AMD EPYC 9R45).", "r²SCAN single point, 2 runs: 31 s (8 atoms, 80 k-points) and 62 s (24 atoms, 16 k-points, cell with vacuum) on 4 vCPUs (Intel Xeon).", "r²SCAN relaxation in a fixed cell, 9 runs (cell with vacuum): from 20 s (32 atoms, 9 k-points, 4 steps) to 3.1 min (80 atoms, 12 k-points, 7 steps) on 16 vCPUs (AMD EPYC), summing to 11 min.", "r²SCAN single point, 21 runs: from 14 s (32 atoms, 16 k-points, cell with vacuum) to 9.1 min (80 atoms, 54 k-points, cell with vacuum) on 16 vCPUs (AMD EPYC), summing to 41 min.", "r²SCAN single point, 7 runs: from 11 s (16 atoms, 40 k-points) to 60 s (16 atoms, 105 k-points) on 4 vCPUs (AMD EPYC), summing to 3.3 min.", "r²SCAN single point with band energies, 5 runs (cell with vacuum): from 44 s (32 atoms, 16 k-points, bands at 28 k-points) to 3.6 min (80 atoms, 8 k-points, bands at 18 k-points) on 16 vCPUs (AMD EPYC), summing to 14 min.", "r²SCAN single point with band energies, 2 runs (8 atoms, bands at 1 k-point): 10 s (48 k-points) and 16 s (5×5×5 k-mesh) on 4 vCPUs (AMD EPYC).", "HSE06 single point with band energies (8 atoms, 5×5×5 k-mesh, bands at 2 k-points): 45 s on 16 vCPUs (Intel Xeon).", "HSE06 single point, 5 runs (cell with vacuum): from 42 s (24 atoms, 9 k-points) to 2.8 min (48 atoms, 6 k-points) on 16 vCPUs (AMD EPYC), summing to 7.2 min.", "Together these used 22 vCPU-hours.", "These runs were for 5 cuts of its faces together."]}}